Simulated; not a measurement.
{"material": "amorphous Hf₆₄La₂₅Zr₁₁ oxynitride with 34% N", "family": "amorphous high-κ oxides", "design": {"base": "Hf", "second": "La", "second_percent": 25, "third": "Zr", "third_percent": 11, "fourth": null, "fourth_percent": 0, "nitrogen": 34}, "nominal_atomic_percent": {"Hf": 24.59, "La": 9.61, "N": 20.94, "O": 40.64, "Zr": 4.23}, "method": "One cell of this glass, which learned potentials quenched from the melt and DFT then relaxed. One cell's values scatter about the glass's. Springs kept the hot anions from pairing. So fast a quench leaves more disorder than a real glass has, and the composition may really crystallise or unmix. VASP then calculated the cells in r²SCAN+rVV10 at one k-point, without spin. A cell counts as relaxed if no force is over 0.15 eV/Å. A learned potential proposes how the ions follow a strain or a field, and directions in which it slides are pinned. That can leave one cell's modulus a fifth too high. The moduli are Voigt's averages, an upper bound. Neighbours are counted within 1.32 times the cation's usual distance to its three nearest anions, and their means are over the cations. The mean bond length averages each kind of bond's median. The formation energy is from the elements' crystals and molecules, whose runs had their own cutoff and k-meshes, with no correction. The electrons' responses are plain r²SCAN's. The spectrum is of independent electrons on a finer mesh, with the empty bands raised by HSE06's shift. Tauc's line is fitted where α is 30,000 to 200,000 per cm, and no gap is given where it ends well below the cells' lowest transitions. The index is at 633 nm, from ε∞ in a finite field, with that spectrum's dispersion.", "check_against_measurements": {"summary": "Against measurements on dense films and bulk glasses of oxides and oxynitrides, this method's mean error, and its root-mean-square error in a change, were: density 1% low and 5% (45 cases); Young's modulus 18% low and 21% (29 cases); index 1% high and 3% (34 cases); dielectric constant κ 3% low and 37% (76 cases); Tauc gap 13% low and 23% (31 cases, and 1 with no value). Over amorphous materials of all sorts, they were 1% high and 2% for 50 bond lengths, and 1% high and 13% for 53 coordination numbers. No formation energy or thermal conductivity was compared.", "properties": {"density": {"bar": "met", "least_change_taken_as_resolved": "12%"}, "Young's modulus": {"bar": "missed, with an error in a change of 21% (23% among films), against a bar of 11% and 64% for predicting no change", "least_change_taken_as_resolved": "26%"}, "refractive index": {"bar": "missed, with an error in a change of 4.1% among films, against a bar of 3.5% and 19% for predicting no change", "least_change_taken_as_resolved": "7%"}, "dielectric constant κ": {"bar": "missed, with an error in a change of 37% (45% among films), against a bar of 15% and 90% for predicting no change", "least_change_taken_as_resolved": "57%"}, "Tauc gap": {"bar": "missed, with an error in a change of 23%, against a bar of 9% and 39% for predicting no change", "least_change_taken_as_resolved": "26%"}, "mean bond length": {"bar": "missed, with an error in a change of 2.7% among films, against a bar of 2% and 22% for predicting no change", "least_change_taken_as_resolved": "4%"}, "mean coordination number": {"bar": "missed, with an error in a change of 13% (15% among films), against a bar of 10% and 69% for predicting no change", "least_change_taken_as_resolved": "17%"}}}, "atoms_in_the_cell": {"Hf": 25, "La": 9, "N": 21, "O": 40, "Zr": 4}, "density_g_per_cm3": 8.334, "youngs_modulus_gpa": 123.28, "mean_coordination": 5.974, "mean_bond_length_angstrom": 2.226, "formation_energy_ev_per_atom": -2.999, "static_dielectric_constant": 23.551, "refractive_index": 2.332, "tauc_gap_ev": 3.265, "bulk_modulus_gpa": 117.596, "shear_modulus_gpa": 46.511, "electronic_dielectric_constant": 5.143, "hse06_gap_between_levels_at_gamma_ev": 3.355, "failures": [], "structure_from_the_learned_potential": {"cubic_cell_side_angstrom": 11.196, "positions_angstrom": {"Hf": [[0.137, 7.819, 9.18], [11.164, 0.942, 0.665], [10.677, 1.787, 8.186], [0.339, 4.414, 2.246], [2.934, 1.925, 7.528], [8.169, 7.886, 9.913], [10.157, 4.729, 7.106], [7.026, 4.731, 3.614], [7.15, 9.724, 4.493], [9.309, 9.664, 6.828], [5.689, 10.196, 7.795], [9.672, 7.484, 4.413], [8.835, 10.297, 1.648], [2.741, 3.106, 11.192], [7.093, 7.07, 6.949], [4.791, 5.3, 5.74], [5.229, 1.142, 5.507], [8.339, 10.766, 9.705], [10.649, 4.889, 10.223], [2.707, 6.551, 0.058], [5.494, 2.444, 2.541], [3.424, 7.704, 7.593], [9.445, 6.657, 1.476], [1.197, 10.029, 6.292], [6.221, 7.09, 1.644]], "La": [[5.42, 5.157, 9.699], [2.194, 10.424, 9.857], [8.182, 2.85, 0.325], [1.952, 1.964, 3.744], [5.071, 10.343, 1.678], [9.177, 1.619, 4.273], [1.5, 6.31, 4.907], [0.824, 9.623, 2.814], [7.442, 2.98, 7.489]], "N": [[10.911, 8.728, 5.501], [7.76, 9.318, 0.064], [9.816, 9.153, 9.011], [3.84, 6.477, 4.097], [5.087, 1.149, 7.657], [3.508, 3.148, 9.212], [9.766, 3.442, 9.172], [1.129, 3.089, 7.486], [0.188, 5.906, 8.361], [9.916, 4.618, 0.969], [8.149, 8.201, 5.54], [5.995, 8.593, 3.102], [1.437, 4.653, 10.541], [7.474, 9.202, 8.003], [5.112, 7.42, 6.495], [5.517, 10.264, 5.621], [10.473, 0.213, 2.472], [9.148, 0.659, 0.079], [5.855, 5.149, 2.007], [5.095, 3.877, 4.153], [9.687, 8.564, 2.495]], "O": [[2.005, 5.948, 1.817], [3.356, 9.458, 2.935], [1.436, 8.034, 10.724], [1.082, 2.586, 1.221], [4.825, 0.838, 3.425], [6.96, 2.044, 5.388], [3.387, 2.047, 5.612], [6.684, 6.892, 8.988], [3.862, 4.777, 0.329], [5.47, 4.482, 7.446], [6.802, 5.646, 5.388], [2.633, 8.486, 5.773], [4.499, 7.456, 0.62], [1.274, 10.661, 0.768], [3.54, 1.008, 10.863], [10.892, 3.076, 3.523], [6.6, 3.101, 9.768], [7.654, 6.566, 0.323], [7.423, 10.998, 2.856], [9.988, 6.909, 10.6], [2.014, 4.302, 3.748], [10.842, 11.134, 7.012], [9.639, 2.854, 6.432], [0.516, 1.031, 9.785], [10.365, 5.808, 5.46], [7.581, 2.954, 2.773], [6.283, 11.101, 9.668], [5.981, 1.668, 0.753], [1.507, 11.03, 4.619], [2.279, 0.102, 7.636], [2.873, 5.694, 6.731], [3.599, 2.881, 1.958], [10.884, 6.228, 2.991], [3.323, 6.396, 9.209], [1.542, 8.735, 8.063], [8.386, 5.457, 7.504], [8.105, 6.365, 2.992], [4.179, 9.251, 8.665], [8.731, 0.915, 8.272], [8.54, 10.887, 5.445]], "Zr": [[5.192, 1.606, 9.817], [3.787, 4.996, 2.65], [4.299, 8.438, 4.433], [2.029, 4.692, 8.458]]}}, "structure_relaxed_by_dft": {"cubic_cell_side_angstrom": 11.179, "positions_angstrom": {"Hf": [[0.124, 7.803, 9.179], [11.173, 0.949, 0.671], [10.655, 1.759, 8.171], [0.346, 4.422, 2.262], [2.908, 1.932, 7.526], [8.143, 7.861, 9.891], [10.184, 4.697, 7.037], [6.993, 4.753, 3.554], [7.14, 9.748, 4.504], [9.297, 9.656, 6.819], [5.683, 10.147, 7.815], [9.65, 7.478, 4.402], [8.808, 10.294, 1.665], [2.731, 3.102, 0.001], [7.075, 7.03, 6.914], [4.768, 5.277, 5.711], [5.193, 1.128, 5.528], [8.329, 10.726, 9.705], [10.612, 4.877, 10.194], [2.711, 6.559, 0.065], [5.509, 2.374, 2.558], [3.4, 7.68, 7.578], [9.427, 6.658, 1.455], [1.211, 10.017, 6.282], [6.251, 7.157, 1.605]], "La": [[5.422, 5.151, 9.713], [2.181, 10.387, 9.837], [8.18, 2.823, 0.306], [1.976, 1.97, 3.722], [4.97, 10.311, 1.633], [9.165, 1.619, 4.259], [1.515, 6.351, 4.849], [0.798, 9.622, 2.845], [7.437, 2.984, 7.48]], "N": [[10.912, 8.727, 5.463], [7.708, 9.257, 0.118], [9.8, 9.162, 9.027], [3.842, 6.473, 4.082], [5.067, 1.139, 7.661], [3.514, 3.133, 9.218], [9.714, 3.397, 9.189], [1.112, 3.092, 7.476], [0.173, 5.878, 8.354], [9.896, 4.614, 0.972], [8.138, 8.22, 5.54], [5.989, 8.648, 3.089], [1.425, 4.633, 10.531], [7.468, 9.135, 8.021], [5.095, 7.411, 6.479], [5.515, 10.242, 5.648], [10.457, 0.241, 2.487], [9.155, 0.622, 0.079], [5.839, 5.233, 1.966], [5.089, 3.876, 4.104], [9.66, 8.566, 2.506]], "O": [[2.006, 5.924, 1.816], [3.31, 9.409, 2.928], [1.433, 8.029, 10.711], [1.09, 2.584, 1.25], [4.755, 0.802, 3.442], [6.911, 2.044, 5.371], [3.381, 2.096, 5.62], [6.716, 6.817, 8.943], [3.846, 4.778, 0.328], [5.474, 4.495, 7.428], [6.762, 5.666, 5.324], [2.639, 8.499, 5.764], [4.49, 7.485, 0.618], [1.287, 10.651, 0.791], [3.547, 0.937, 10.855], [10.879, 3.077, 3.54], [6.583, 3.084, 9.764], [7.642, 6.505, 0.277], [7.466, 11.054, 2.909], [9.976, 6.908, 10.582], [2.007, 4.309, 3.746], [10.837, 11.099, 7.038], [9.656, 2.806, 6.437], [0.556, 1.063, 9.785], [10.392, 5.806, 5.427], [7.575, 2.973, 2.751], [6.282, 11.058, 9.647], [5.979, 1.623, 0.756], [1.518, 11.039, 4.622], [2.277, 0.1, 7.621], [2.859, 5.701, 6.715], [3.636, 2.862, 1.937], [10.875, 6.255, 2.963], [3.322, 6.377, 9.21], [1.527, 8.702, 8.046], [8.389, 5.388, 7.398], [8.072, 6.406, 2.962], [4.149, 9.227, 8.666], [8.705, 0.877, 8.265], [8.518, 10.906, 5.491]], "Zr": [[5.183, 1.58, 9.81], [3.815, 4.985, 2.62], [4.318, 8.42, 4.427], [2.017, 4.695, 8.447]]}}, "run_times": ["melt and quench on the learned potential PET-MAD-S 1.6 (with VASP's single points, to correct its pressure), 6 runs (96 to 104 atoms): 5,338 to 5,751 s each on 4 vCPUs (AMD EPYC).", "r²SCAN+rVV10 relaxation in VASP, 6 runs (96 to 104 atoms): 574 to 2,269 s each on 16 vCPUs (AMD EPYC, Intel Xeon).", "r²SCAN response to a field in VASP, 4 runs (96 to 104 atoms): 2,860 to 5,874 s each on 16 vCPUs (AMD EPYC).", "r²SCAN+rVV10 force constants in VASP, 4 runs (96 to 104 atoms): 725 to 1,148 s each on 16 vCPUs (AMD EPYC, Intel Xeon).", "r²SCAN+rVV10 elastic constants in VASP, 6 runs (96 to 104 atoms): 2,199 to 5,949 s each on 16 vCPUs (AMD EPYC, Intel Xeon).", "HSE06 levels in VASP, 4 runs (96 to 104 atoms): 369 to 770 s each on 16 vCPUs (AMD EPYC).", "r²SCAN optical spectrum in VASP, 4 runs (96 to 104 atoms): 1,157 to 1,873 s each on 16 vCPUs (AMD EPYC)."]}